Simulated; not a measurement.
{"material": "amorphous Ho₀.₉Ga₀.₁O₁.₅ on 3C-SiC", "family": "amorphous insulators on silicon, germanium and other cubic channels", "design": {"channel": "3C-SiC", "host": "Ho", "guest": "Ga", "share": 0.1, "nitrogen": 0}, "what": "band alignment of amorphous Ho₀.₉Ga₀.₁O₁.₅ and 3C-SiC(001), as the mean of 10 stacks", "method": "A stack is periodic, with two abrupt interfaces on 3C-SiC(001), and has no native oxide, interlayer, hydrogen or fixed charge. Both of the channel's faces end in Si. The insulator has just enough extra anions to take the electrons of the faces' cut bonds. The insulator was melted and quenched between the faces by the learned potential PET-MAD, with every mass set to 25 u, under restraints that keep the channel whole, its back bonds free of anions, the anions apart and the film unpolarised. Then r²SCAN relaxed it for up to about eight steps at one k-point, with the channel's inner planes held, and lined up the two sides by the potentials at their atoms. The insulator's edges are medians over 6 cells of the glass alone, which PET-MAD quenched and r²SCAN relaxed. They are from PBE0 with 1/ε∞ of exact exchange, in one snapshot of PET-MAD's zero-point and 300 K vibrations. The channel's edges are HSE06's at r²SCAN's lattice, with the valence edge raised as spin–orbit coupling raises r²SCAN's. The code is our DFT code, but for the channel's lattice and spin–orbit shift and the glass's ε∞, which are VASP's. The optical permittivity is from r²SCAN in VASP.", "check_against_measurements": {"summary": "This method failed its check, against internal photoemission from one group on 12 channels and photoemission from seven groups on silicon. Between channels, a change in the insulator's conduction edge over the channel's valence edge was 0.68 eV off (root mean square), where 0.5 was allowed and predicting no change gives 0.70. A change of insulator was 0.69 eV off for electrons, against 0.64, and 0.87 for holes, against 0.92. Without silica, both were about twice as far off as predicting no change. Against internal photoemission, the conduction edges of insulators other than silica lay 0.5 eV too low on silicon, on average, and 0.5 eV too high on germanium. Barriers for holes were 0.7 eV too high on average, and Al₂O₃'s and HfO₂'s on silicon 0.9 to 2.3 eV too high. Nine of the alloy channels weren't compared, SiGe among them. The channel's gap, which the barrier for electrons subtracts, is unchecked, as are the density, the permittivity and the bonds.", "properties": {}}, "known_limit": "Where our DFT code holds a lanthanide's 4f shell in the core, it uses pslibrary's PAW files with an added f projector. That projector was set by agreement with VASP, so a repeat in VASP isn't wholly independent.", "caveats": ["The potential feels no long-range field, and it sets where the ions near the interface end up, and so the interface's dipole. Melting eight pairs again in r²SCAN moved their mean barriers by up to 0.7 eV, and the standard errors leave that out.", "A stack has a gap if r²SCAN gives it over 0.3 eV at its one k-point. The others are averaged in, and the mean is unsound if they are the majority.", "The learned potential treated Ho as Y. DFT has Ho with its 4f shell in the core, so the edges leave out any 4f levels.", "By our own rule, a cell is partly crystallised if its cations' strongest Bragg peak is over half a perfect crystal's. Glassy ones have 0.15 to 0.4 of it, and some lie between.", "The hybrid's gaps of these glasses can miss those of real films by about 2 eV either way. Silica's is 9.9 eV against a measured 8.9 (Afanas'ev and Stesmans, 2000)."], "percent_of_stacks_with_a_gap": 100.0, "channel_gap_ev": 2.221, "values": {"electron_barrier_ev": 2.491, "hole_barrier_ev": 0.804, "insulator_gap_ev": 5.516, "density_g_cm3": 8.226, "optical_permittivity": 3.767}, "standard_errors_of_sampling": {"electron_barrier_ev": 0.137, "hole_barrier_ev": 0.139, "insulator_gap_ev": 0.056, "density_g_cm3": 0.056, "optical_permittivity": 0.026}, "standard_deviation_between_stacks_ev": 0.42, "with_the_glass_edges_from": {"r2scan": {"electron_barrier_ev": 1.85, "hole_barrier_ev": -0.211}, "hse06": {"electron_barrier_ev": 2.186, "hole_barrier_ev": 0.452}, "dielectric_dependent_pbe0_at_rest": {"electron_barrier_ev": 2.568, "hole_barrier_ev": 0.938}}, "partly_crystallised_but_counted_with_the_rest": {"stacks": "1 of 10", "cells_of_the_glass": "1 of 6"}, "definitions": "The barrier for holes is the channel's valence edge less the insulator's, and that for electrons is the insulator's conduction edge less the channel's. By our own rule, the glass's valence edge passes over one filled level for every 20 anions, which in oxides usually puts it 0.2 to 0.7 eV under the highest, and with nitrogen can put it further. Its conduction edge passes over up to as many empty levels that are spread over fewer than ten atoms.", "run_times": ["r²SCAN and HSE06 on the channel's crystal in our DFT code (8 atoms): 9 s on 16 vCPUs (AMD EPYC).", "melt, quench and vibrations of the glass with PET-MAD, 6 runs (100 atoms): 1,534 to 1,810 s each on 4 vCPUs (AMD EPYC).", "r²SCAN relaxation of the glass in our DFT code, 6 runs (100 atoms): 187 to 495 s each on 16 vCPUs (AMD EPYC, Intel Xeon).", "levels of the glass in our DFT code, once with HSE06 and twice with dielectric-dependent PBE0, 6 runs (100 atoms): 275 to 605 s each on 16 vCPUs (AMD EPYC, Intel Xeon).", "melt and quench of the insulator on the channel with PET-MAD, 10 runs (225 atoms): 624 to 1,471 s each on 16 vCPUs (AMD EPYC, Intel Xeon).", "r²SCAN relaxation of the stack in our DFT code, 10 runs (225 atoms): 90 to 294 s each on 16 vCPUs (AMD EPYC, Intel Xeon)."]}